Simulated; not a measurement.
{"formula": "FeV(PO4)2", "space_group": "P1", "property": "Bader charges", "method": {"name": "r²SCAN+U (U = 2.5 eV on Fe and 1 eV on V), with Bader's analysis of the density", "program": "our DFT code", "known_error": "In our tests on over 100 crystals, our DFT code's and VASP's mean charges of an element differed by 0.01 e in the median, and by about 0.3 e at most, in perchlorates, where our DFT code's match a calculation with all the electrons."}, "notes": ["Sites are numbered by element in the order of the structure's list, and are given only where an element's atoms differ by 0.05 e or more.", "A Bader charge is not an oxidation state: in a salt it's usually smaller, and in an alloy it also counts how the atoms share the space.", "Our own script averages the atoms' charges, and gives any maximum of the density on a bond between two like atoms of a non-metal or metalloid to those atoms.", "The remaining notes are on the crystal's structure and ground state.", "In our tests on oxides, the gap in r²SCAN with a U missed measured ones by 0.5 eV on average, and was about as often too wide as too narrow.", "r²SCAN+U can choose the wrong magnetic order, or give one to a crystal that really has none.", "With a U, an order of the d orbitals can distort a crystal far more than it really does."], "caution": "The crystal's structure or ground state is in some doubt; see the notes after the results.", "structure": {"cell": {"a": 8.406, "b": 8.413, "c": 8.484, "alpha": 60.72, "beta": 60.83, "gamma": 61.01}, "sites": [["Fe", "1a", 0, 0, 0], ["Fe", "1a", 0.1442, 0.1418, 0.1458], ["Fe", "1a", 0.5005, 0.4995, 0.5035], ["V", "1a", 0.3576, 0.3589, 0.3606], ["V", "1a", 0.6434, 0.6428, 0.6444], ["V", "1a", 0.8563, 0.8566, 0.8577], ["P", "1a", 0.0409, 0.4586, 0.7521], ["P", "1a", 0.2501, 0.9565, 0.545], ["P", "1a", 0.4592, 0.7487, 0.0416], ["P", "1a", 0.543, 0.2488, 0.9577], ["P", "1a", 0.751, 0.0395, 0.4591], ["P", "1a", 0.9563, 0.5428, 0.2508], ["O", "1a", 0.0467, 0.2624, 0.911], ["O", "1a", 0.0843, 0.935, 0.7407], ["O", "1a", 0.1154, 0.5079, 0.3117], ["O", "1a", 0.1942, 0.9901, 0.3843], ["O", "1a", 0.2378, 0.4514, 0.594], ["O", "1a", 0.2634, 0.9069, 0.0529], ["O", "1a", 0.3067, 0.1168, 0.5153], ["O", "1a", 0.3841, 0.1917, 0.9847], ["O", "1a", 0.4121, 0.7579, 0.5695], ["O", "1a", 0.4517, 0.5861, 0.2356], ["O", "1a", 0.5087, 0.3021, 0.1192], ["O", "1a", 0.5089, 0.6773, 0.8832], ["O", "1a", 0.566, 0.4149, 0.7611], ["O", "1a", 0.5915, 0.2355, 0.4487], ["O", "1a", 0.6173, 0.8211, 0.9981], ["O", "1a", 0.6761, 0.8821, 0.5054], ["O", "1a", 0.7423, 0.0866, 0.9317], ["O", "1a", 0.7575, 0.5639, 0.4139], ["O", "1a", 0.8206, 0.9908, 0.619], ["O", "1a", 0.8848, 0.5078, 0.6759], ["O", "1a", 0.9128, 0.0456, 0.2667], ["O", "1a", 0.9371, 0.7417, 0.0874], ["O", "1a", 0.9884, 0.3841, 0.1919], ["O", "1a", 0.9929, 0.6158, 0.8262]], "relaxed_in": "r²SCAN+U (U = 2.5 eV on Fe and 1 eV on V)", "starting_structure": "a calculated one from the Materials Project"}, "values": {"mean_charges_e": {"Fe": 1.74, "V": 2.24, "P": 3.9, "O": -1.47}, "charges_of_unlike_sites_e": {"Fe1": 1.59, "Fe2": 2.06, "Fe3": 1.58, "V1": 2.09, "V2": 2.32, "V3": 2.32, "O1": -1.52, "O2": -1.46, "O3": -1.5, "O4": -1.5, "O5": -1.51, "O6": -1.51, "O7": -1.49, "O8": -1.5, "O9": -1.46, "O10": -1.5, "O11": -1.51, "O12": -1.43, "O13": -1.45, "O14": -1.51, "O15": -1.42, "O16": -1.41, "O17": -1.46, "O18": -1.47, "O19": -1.43, "O20": -1.43, "O21": -1.51, "O22": -1.47, "O23": -1.5, "O24": -1.42}, "mean_basin_volumes_Å3": {"Fe": 9.8, "V": 7.1, "P": 2.8, "O": 15.0}}, "ground_state": {"method": "r²SCAN+U", "program": "our DFT code", "energy_above_hull_meV_per_atom": 18, "magnetic_order": "ferrimagnetic", "kind_of_order_is_decided_in_this_method": false}, "notes_on_the_results": {"notes": ["The remaining notes are on the crystal's structure and ground state.", "The crystal's structure is within 0.1 Å of space group R3.", "The crystal's relaxation began in space group R3 with 36 atoms in the primitive cell, and didn't keep that symmetry.", "The magnetic order is undecided, since the lowest states are too close to rank with confidence."]}, "run_times": {"this_property": ["Our DFT code, r²SCAN+U single point with Bader charges (36 atoms, 144 k-points, spin-polarised): 5.5 min on 16 vCPUs (AMD EPYC)."]}}